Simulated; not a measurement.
{"formula": "Y2MnIr4Ga3", "space_group": "P-4m2", "property": "altermagnetism and spin splitting", "method": {"name": "r²SCAN", "program": "dft", "known_error": "Its classing of a given order agreed with a second analysis for all 137 antiferromagnets in our tests, so it is as sure as the calculated order and structure."}, "notes": ["In the calculated order, spins are opposed in all of the Mn–Mn pairs at 4.20 Å and in none at 5.94 Å. The real crystal's pattern can be another.", "The values leave out spin–orbit coupling.", "The remaining notes are on the crystal's structure and ground state.", "r²SCAN can give a metal moments that are too large, or that the real one lacks, and can choose the wrong order."], "structure": {"cell": {"a": 4.199, "c": 10.168}, "sites": [["Y", "2g", 0, 0.5, 0.2657], ["Mn", "1a", 0, 0, 0], ["Ir", "1c", 0.5, 0.5, 0.5], ["Ir", "1d", 0, 0, 0.5], ["Ir", "2g", 0, 0.5, 0.8665], ["Ga", "1b", 0.5, 0.5, 0], ["Ga", "2g", 0, 0.5, 0.6274]], "relaxed_in": "r²SCAN", "starting_structure": "a calculated one from the Alexandria database"}, "values": {"is_altermagnet": false, "largest_spin_moment_within_a_sphere_μB": 3.64}, "ground_state": {"method": "r²SCAN", "program": "dft", "energy_above_hull_meV_per_atom": 26, "magnetic_order": "antiferromagnetic"}, "notes_on_the_results": {"notes": ["It isn't an altermagnet, since a translation takes one spin's atoms to the other's, which makes the two spins' bands the same at every k-point. None of the orders that were searched is one."]}}